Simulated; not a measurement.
{"series": "Loss of X from CuX as a radical, in the gas", "what_changes": "the ligand X", "about": "These values are gathered from the members' own records, and the series may have further members that aren't given here. A pair of members is compared in the methods that have both. The methods disagree on it if two put it in opposite orders, each by more than any stated margin, and it's otherwise too close to tell if one is within that margin. Signs are counted likewise. A percentage is null where the mean size is within the margin. Agreement between methods doesn't show that they're right.", "quantities": [{"quantity": "the reaction's enthalpy at 298 K, in kJ/mol", "methods_and_checks": ["Single points, in Gaussian bases, on PBE0-D3(BJ) structures, with shared vibrational and spin–orbit terms. CCSD(T) is in a triple-zeta basis, with MP2's correction to quadruple zeta. A member may never have been made. The check that follows covers only the members that are marked as within it. On 30 measured transition metals' bond enthalpies (nearly all to F, Cl or methyl, and none of them to Zr or Hf), ωB97M-V is off by a mean of 18 kJ/mol (4.8%), and passes the marks that were set beforehand."], "members": [{"member": "CuCp (X = Cp)", "note": "The DFT code warned of Cu in CCSD(T) (reference not lowest), so that method's value is less sure.", "ωB97M-V": 235.2, "PBE0-D3(BJ)": 211.5, "r²SCAN-D4": 219.8, "ωB97M(2)": 252.2, "CCSD(T)": 259.6}, {"member": "Cu(MeCp) (X = MeCp, methylcyclopentadienyl)", "note": "ωB97M-V's reaction energy is 28 kJ/mol below CCSD(T)'s 253 (both electronic), so the main value is unsure. The DFT code warned of Cu in CCSD(T) (reference not lowest), so that method's value is less sure.", "ωB97M-V": 219.1, "PBE0-D3(BJ)": 194.8, "r²SCAN-D4": 203.0, "ωB97M(2)": 237.9, "CCSD(T)": 247.6}, {"member": "Cu(EtCp) (X = EtCp, ethylcyclopentadienyl)", "note": "ωB97M-V's reaction energy is 29 kJ/mol below CCSD(T)'s 256 (both electronic), so the main value is unsure. The DFT code warned of Cu in CCSD(T) (reference not lowest), so that method's value is less sure.", "ωB97M-V": 221.4, "PBE0-D3(BJ)": 197.0, "r²SCAN-D4": 205.3, "ωB97M(2)": 240.6, "CCSD(T)": 250.7}, {"member": "Cu(iPrCp) (X = iPrCp, isopropylcyclopentadienyl)", "note": "ωB97M-V's reaction energy is 29 kJ/mol below CCSD(T)'s 257 (both electronic), so the main value is unsure. The DFT code warned of Cu in CCSD(T) (reference not lowest), so that method's value is less sure.", "ωB97M-V": 223.1, "PBE0-D3(BJ)": 198.5, "r²SCAN-D4": 207.1, "ωB97M(2)": 241.8, "CCSD(T)": 252.3}, {"member": "Cu(C5Me5) (X = C5Me5, pentamethylcyclopentadienyl)", "note": "ωB97M-V's reaction energy is 36 kJ/mol below CCSD(T)'s 231 (both electronic), so the main value is unsure. The DFT code warned of Cu in CCSD(T) (reference not lowest), so that method's value is less sure.", "ωB97M-V": 189.7, "PBE0-D3(BJ)": 163.1, "r²SCAN-D4": 171.4, "ωB97M(2)": 212.0, "CCSD(T)": 225.5}, {"member": "Cu(allyl) (X = allyl, allyl)", "note": "The DFT code warned of Cu in CCSD(T) (reference not lowest), so that method's value is less sure. The DFT code warned of allyl in CCSD(T) (reference not lowest), so that method's value is less sure.", "ωB97M-V": 176.9, "PBE0-D3(BJ)": 164.8, "r²SCAN-D4": 178.1, "ωB97M(2)": 186.8, "CCSD(T)": 189.8}, {"member": "CuH (X = H)", "note": "The DFT code warned of Cu in CCSD(T) (reference not lowest), so that method's value is less sure.", "ωB97M-V": 274.6, "PBE0-D3(BJ)": 253.1, "r²SCAN-D4": 278.2, "ωB97M(2)": 271.2, "CCSD(T)": 277.0}, {"member": "CuMe (X = Me)", "note": "It's within the check. The DFT code warned of Cu in CCSD(T) (reference not lowest), so that method's value is less sure.", "ωB97M-V": 243.4, "PBE0-D3(BJ)": 229.2, "r²SCAN-D4": 242.7, "ωB97M(2)": 248.8, "CCSD(T)": 246.7}, {"member": "CuEt (X = Et)", "note": "It's within the check. The DFT code warned of Cu in CCSD(T) (reference not lowest), so that method's value is less sure.", "ωB97M-V": 217.6, "PBE0-D3(BJ)": 203.9, "r²SCAN-D4": 220.3, "ωB97M(2)": 227.8, "CCSD(T)": 230.1}, {"member": "CuF (X = F)", "note": "It's within the check. CCSD(T) is unsure for CuF, whose T1 diagnostic is 0.040. The DFT code warned of Cu in CCSD(T) (reference not lowest), so that method's value is less sure.", "ωB97M-V": 414.4, "PBE0-D3(BJ)": 387.5, "r²SCAN-D4": 413.3, "ωB97M(2)": 409.7, "CCSD(T)": 408.7}, {"member": "CuCl (X = Cl)", "note": "It's within the check. The DFT code warned of Cu in CCSD(T) (reference not lowest), so that method's value is less sure.", "ωB97M-V": 374.9, "PBE0-D3(BJ)": 357.9, "r²SCAN-D4": 372.9, "ωB97M(2)": 366.8, "CCSD(T)": 363.9}, {"member": "CuBr (X = Br)", "note": "It's within the check. The DFT code warned of Cu in CCSD(T) (reference not lowest), so that method's value is less sure.", "ωB97M-V": 320.3, "PBE0-D3(BJ)": 313.6, "r²SCAN-D4": 327.4, "ωB97M(2)": 324.1, "CCSD(T)": 321.7}, {"member": "CuI (X = I)", "note": "It's within the check. The DFT code warned of Cu in CCSD(T) (reference not lowest), so that method's value is less sure.", "ωB97M-V": 269.5, "PBE0-D3(BJ)": 266.7, "r²SCAN-D4": 276.1, "ωB97M(2)": 276.4, "CCSD(T)": 273.4}, {"member": "Cu(NH2) (X = NH2, amido)", "note": "The DFT code warned of Cu in CCSD(T) (reference not lowest), so that method's value is less sure.", "ωB97M-V": 257.2, "PBE0-D3(BJ)": 239.7, "r²SCAN-D4": 258.8, "ωB97M(2)": 264.9, "CCSD(T)": 262.1}, {"member": "Cu(NMe2) (X = NMe2, dimethylamido)", "note": "The DFT code warned of Cu in CCSD(T) (reference not lowest), so that method's value is less sure.", "ωB97M-V": 185.1, "PBE0-D3(BJ)": 168.9, "r²SCAN-D4": 189.8, "ωB97M(2)": 199.7, "CCSD(T)": 206.6}, {"member": "Cu(NEtMe) (X = NEtMe, ethylmethylamido)", "note": "The DFT code warned of Cu in CCSD(T) (reference not lowest), so that method's value is less sure.", "ωB97M-V": 189.0, "PBE0-D3(BJ)": 173.1, "r²SCAN-D4": 194.3, "ωB97M(2)": 204.2, "CCSD(T)": 213.1}, {"member": "Cu(NEt2) (X = NEt2, diethylamido)", "note": "ωB97M-V's reaction energy is 26 kJ/mol below CCSD(T)'s 224 (both electronic), so the main value is unsure. The DFT code warned of Cu in CCSD(T) (reference not lowest), so that method's value is less sure.", "ωB97M-V": 193.5, "PBE0-D3(BJ)": 177.8, "r²SCAN-D4": 199.4, "ωB97M(2)": 209.1, "CCSD(T)": 219.7}, {"member": "Cu(OH) (X = OH, hydroxo)", "note": "CCSD(T) is unsure for Cu(OH), whose T1 diagnostic is 0.041. The DFT code warned of Cu in CCSD(T) (reference not lowest), so that method's value is less sure.", "ωB97M-V": 312.6, "PBE0-D3(BJ)": 290.5, "r²SCAN-D4": 314.4, "ωB97M(2)": 318.8, "CCSD(T)": 316.8}, {"member": "Cu(OMe) (X = OMe, methoxo)", "note": "CCSD(T) is unsure for Cu(OMe), whose T1 diagnostic is 0.041. The DFT code warned of Cu in CCSD(T) (reference not lowest), so that method's value is less sure.", "ωB97M-V": 242.9, "PBE0-D3(BJ)": 220.3, "r²SCAN-D4": 242.6, "ωB97M(2)": 253.0, "CCSD(T)": 258.5}, {"member": "Cu(OEt) (X = OEt, ethoxo)", "note": "The DFT code warned of Cu in CCSD(T) (reference not lowest), so that method's value is less sure.", "ωB97M-V": 246.9, "PBE0-D3(BJ)": 224.8, "r²SCAN-D4": 247.6, "ωB97M(2)": 258.3, "CCSD(T)": 266.9}, {"member": "Cu(OiPr) (X = OiPr, isopropoxo)", "note": "The DFT code warned of Cu in CCSD(T) (reference not lowest), so that method's value is less sure.", "ωB97M-V": 258.9, "PBE0-D3(BJ)": 237.3, "r²SCAN-D4": 260.4, "ωB97M(2)": 270.1, "CCSD(T)": 279.7}, {"member": "Cu(OtBu) (X = OtBu, tert-butoxo)", "note": "The DFT code warned of Cu in CCSD(T) (reference not lowest), so that method's value is less sure.", "ωB97M-V": 259.1, "PBE0-D3(BJ)": 236.6, "r²SCAN-D4": 260.0, "ωB97M(2)": 271.3, "CCSD(T)": 282.5}, {"member": "Cu(OAc) (X = OAc, acetato)", "note": "The DFT code warned of Cu in CCSD(T) (reference not lowest), so that method's value is less sure. The DFT code warned of OAc in CCSD(T) (other roots, reference not lowest), so that method's value is less sure.", "ωB97M-V": 350.7, "PBE0-D3(BJ)": 310.9, "r²SCAN-D4": 308.7, "ωB97M(2)": 345.2, "CCSD(T)": 358.5}, {"member": "Cu(acac) (X = acac, acetylacetonato)", "note": "The DFT code warned of Cu in CCSD(T) (reference not lowest), so that method's value is less sure.", "ωB97M-V": 333.5, "PBE0-D3(BJ)": 316.8, "r²SCAN-D4": 342.8, "ωB97M(2)": 350.6, "CCSD(T)": 353.7}, {"member": "Cu(tfac) (X = tfac, trifluoroacetylacetonato)", "note": "The DFT code warned of Cu in CCSD(T) (reference not lowest), so that method's value is less sure.", "ωB97M-V": 346.0, "PBE0-D3(BJ)": 329.5, "r²SCAN-D4": 354.5, "ωB97M(2)": 361.2, "CCSD(T)": 366.4}, {"member": "Cu(hfac) (X = hfac, hexafluoroacetylacetonato)", "note": "The DFT code warned of Cu in CCSD(T) (reference not lowest), so that method's value is less sure.", "ωB97M-V": 368.4, "PBE0-D3(BJ)": 353.4, "r²SCAN-D4": 377.0, "ωB97M(2)": 381.5, "CCSD(T)": 388.1}, {"member": "Cu(thd) (X = thd, 2,2,6,6-tetramethyl-3,5-heptanedionato)", "note": "ωB97M-V's reaction energy is 26 kJ/mol below CCSD(T)'s 371 (both electronic), so the main value is unsure. The DFT code warned of Cu in CCSD(T) (reference not lowest), so that method's value is less sure.", "ωB97M-V": 339.3, "PBE0-D3(BJ)": 321.6, "r²SCAN-D4": 346.7, "ωB97M(2)": 358.3, "CCSD(T)": 365.1}, {"member": "Cu(acnac) (X = acnac, 4-methylamino-3-penten-2-onato)", "note": "ωB97M-V's reaction energy is 30 kJ/mol below CCSD(T)'s 372 (both electronic), so the main value is unsure. The DFT code warned of Cu in CCSD(T) (reference not lowest), so that method's value is less sure.", "ωB97M-V": 334.3, "PBE0-D3(BJ)": 319.1, "r²SCAN-D4": 348.3, "ωB97M(2)": 362.6, "CCSD(T)": 364.7}, {"member": "Cu(nacnac) (X = nacnac, N,N'-dimethyl-2,4-pentanediiminato)", "note": "ωB97M-V's reaction energy is 38 kJ/mol below CCSD(T)'s 389 (both electronic), so the main value is unsure. The DFT code warned of Cu in CCSD(T) (reference not lowest), so that method's value is less sure.", "ωB97M-V": 343.1, "PBE0-D3(BJ)": 332.4, "r²SCAN-D4": 364.0, "ωB97M(2)": 381.3, "CCSD(T)": 380.8}, {"member": "Cu(Me-amd) (X = Me-amd, N,N'-dimethylacetamidinato)", "note": "The DFT code warned of Cu in CCSD(T) (reference not lowest), so that method's value is less sure. The DFT code warned of Me-amd in CCSD(T) (reference not lowest), so that method's value is less sure.", "ωB97M-V": 258.9, "PBE0-D3(BJ)": 236.7, "r²SCAN-D4": 248.1, "ωB97M(2)": 272.9, "CCSD(T)": 280.8}, {"member": "Cu(iPr-fmd) (X = iPr-fmd, N,N'-diisopropylformamidinato)", "note": "The DFT code warned of Cu in CCSD(T) (reference not lowest), so that method's value is less sure.", "ωB97M-V": 268.8, "PBE0-D3(BJ)": 247.4, "r²SCAN-D4": 257.9, "ωB97M(2)": 282.3, "CCSD(T)": 291.6}, {"member": "Cu(iPr-amd) (X = iPr-amd, N,N'-diisopropylacetamidinato)", "note": "The DFT code warned of Cu in CCSD(T) (reference not lowest), so that method's value is less sure.", "ωB97M-V": 268.5, "PBE0-D3(BJ)": 247.7, "r²SCAN-D4": 259.9, "ωB97M(2)": 283.5, "CCSD(T)": 293.4}, {"member": "Cu(guan) (X = guan, N,N'-diisopropyl-2-dimethylamidoguanidinato)", "note": "ωB97M-V's reaction energy is 26 kJ/mol below CCSD(T)'s 294 (both electronic), so the main value is unsure. The DFT code warned of Cu in CCSD(T) (reference not lowest), so that method's value is less sure. The DFT code warned of guan in CCSD(T) (reference not lowest), so that method's value is less sure.", "ωB97M-V": 264.2, "PBE0-D3(BJ)": 241.1, "r²SCAN-D4": 253.7, "ωB97M(2)": 278.7, "CCSD(T)": 289.9}, {"member": "Cu(triaz) (X = triaz, 1,3-diisopropyltriazenido)", "note": "The DFT code warned of Cu in CCSD(T) (reference not lowest), so that method's value is less sure. The DFT code warned of triaz in CCSD(T) (reference not lowest), so that method's value is less sure.", "ωB97M-V": 267.4, "PBE0-D3(BJ)": 241.3, "r²SCAN-D4": 252.2, "ωB97M(2)": 278.8, "CCSD(T)": 288.6}, {"member": "Cu(dmae) (X = dmae, 2-dimethylaminoethoxo)", "note": "ωB97M-V's reaction energy is 39 kJ/mol below CCSD(T)'s 347 (both electronic), so the main value is unsure. The DFT code warned of Cu in CCSD(T) (reference not lowest), so that method's value is less sure.", "ωB97M-V": 302.2, "PBE0-D3(BJ)": 265.9, "r²SCAN-D4": 277.1, "ωB97M(2)": 322.5, "CCSD(T)": 341.6}, {"member": "Cu(dmap) (X = dmap, 1-dimethylamino-2-propoxo)", "note": "ωB97M-V's reaction energy is 41 kJ/mol below CCSD(T)'s 351 (both electronic), so the main value is unsure. The DFT code warned of Cu in CCSD(T) (reference not lowest), so that method's value is less sure.", "ωB97M-V": 304.7, "PBE0-D3(BJ)": 268.8, "r²SCAN-D4": 279.6, "ωB97M(2)": 325.7, "CCSD(T)": 345.7}, {"member": "Cu(dmamp) (X = dmamp, 1-dimethylamino-2-methyl-2-propoxo)", "note": "ωB97M-V's reaction energy is 44 kJ/mol below CCSD(T)'s 354 (both electronic), so the main value is unsure. The DFT code warned of Cu in CCSD(T) (reference not lowest), so that method's value is less sure. The DFT code warned of dmamp in CCSD(T) (large singles), so that method's value is less sure.", "ωB97M-V": 304.8, "PBE0-D3(BJ)": 268.3, "r²SCAN-D4": 279.7, "ωB97M(2)": 327.3, "CCSD(T)": 348.6}, {"member": "Cu(mmp) (X = mmp, 1-methoxy-2-methyl-2-propoxo)", "note": "ωB97M-V's reaction energy is 30 kJ/mol below CCSD(T)'s 314 (both electronic), so the main value is unsure. The DFT code warned of Cu in CCSD(T) (reference not lowest), so that method's value is less sure.", "ωB97M-V": 279.9, "PBE0-D3(BJ)": 249.2, "r²SCAN-D4": 264.9, "ωB97M(2)": 292.1, "CCSD(T)": 309.7}, {"member": "Cu(dmp) (X = dmp, 3-dimethylaminopropyl)", "note": "ωB97M-V's reaction energy is 30 kJ/mol below CCSD(T)'s 284 (both electronic), so the main value is unsure. The DFT code warned of Cu in CCSD(T) (reference not lowest), so that method's value is less sure.", "ωB97M-V": 247.4, "PBE0-D3(BJ)": 228.7, "r²SCAN-D4": 248.9, "ωB97M(2)": 266.5, "CCSD(T)": 277.3}], "agreement": {"margin": 4.0, "all methods": {"on_each_member's_sign": {"agree": 39, "disagree": 0}, "on_each_pair's_order": {"agree": 629, "disagree": 51, "too_close_to_tell": 61}}, "PBE0-D3(BJ) against ωB97M-V": {"on_each_member's_sign": {"agree": 39, "disagree": 0}, "on_each_pair's_order": {"agree": 686, "disagree": 9, "too_close_to_tell": 46}, "mean_difference": -21.0, "mean_absolute_difference_as_percent_of_the_mean_size": 7.6, "mean_absolute_difference_in_changes_between_members_as_percent_of_their_mean_size": 13.0}, "r²SCAN-D4 against ωB97M-V": {"on_each_member's_sign": {"agree": 39, "disagree": 0}, "on_each_pair's_order": {"agree": 670, "disagree": 19, "too_close_to_tell": 52}, "mean_difference": -4.12, "mean_absolute_difference_as_percent_of_the_mean_size": 3.6, "mean_absolute_difference_in_changes_between_members_as_percent_of_their_mean_size": 21.5}, "ωB97M(2) against ωB97M-V": {"on_each_member's_sign": {"agree": 39, "disagree": 0}, "on_each_pair's_order": {"agree": 677, "disagree": 15, "too_close_to_tell": 49}, "mean_difference": 13.1, "mean_absolute_difference_as_percent_of_the_mean_size": 5.2, "mean_absolute_difference_in_changes_between_members_as_percent_of_their_mean_size": 14.6}, "CCSD(T) against ωB97M-V": {"on_each_member's_sign": {"agree": 39, "disagree": 0}, "on_each_pair's_order": {"agree": 664, "disagree": 25, "too_close_to_tell": 52}, "mean_difference": 20.3, "mean_absolute_difference_as_percent_of_the_mean_size": 7.7, "mean_absolute_difference_in_changes_between_members_as_percent_of_their_mean_size": 21.7}}}, {"quantity": "the length of the bond that breaks, in Å", "methods_and_checks": ["Relaxed in PBE0-D3(BJ), in the DFT code. On 33 measured gas-phase bond lengths, PBE0-D3(BJ) is off by a mean of 0.009 Å (0.5%), and passes the marks that were set beforehand."], "members": [{"member": "CuH (X = H)", "PBE0-D3(BJ)": 1.461}, {"member": "CuMe (X = Me)", "PBE0-D3(BJ)": 1.876}, {"member": "CuEt (X = Et)", "PBE0-D3(BJ)": 1.891}, {"member": "CuF (X = F)", "PBE0-D3(BJ)": 1.744}, {"member": "CuCl (X = Cl)", "PBE0-D3(BJ)": 2.05}, {"member": "CuBr (X = Br)", "PBE0-D3(BJ)": 2.176}, {"member": "CuI (X = I)", "PBE0-D3(BJ)": 2.343}, {"member": "Cu(NH2) (X = NH2, amido)", "PBE0-D3(BJ)": 1.804}, {"member": "Cu(NMe2) (X = NMe2, dimethylamido)", "PBE0-D3(BJ)": 1.811}, {"member": "Cu(NEtMe) (X = NEtMe, ethylmethylamido)", "PBE0-D3(BJ)": 1.815}, {"member": "Cu(NEt2) (X = NEt2, diethylamido)", "PBE0-D3(BJ)": 1.82}, {"member": "Cu(OH) (X = OH, hydroxo)", "PBE0-D3(BJ)": 1.763}, {"member": "Cu(OMe) (X = OMe, methoxo)", "PBE0-D3(BJ)": 1.766}, {"member": "Cu(OEt) (X = OEt, ethoxo)", "PBE0-D3(BJ)": 1.771}, {"member": "Cu(OiPr) (X = OiPr, isopropoxo)", "PBE0-D3(BJ)": 1.774}, {"member": "Cu(OtBu) (X = OtBu, tert-butoxo)", "PBE0-D3(BJ)": 1.772}]}]}